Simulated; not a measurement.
{"formula": "GdFe4Al8", "space_group": "I4/mmm", "property": "Mössbauer parameters", "of": {"nucleus": "155Gd"}, "method": {"name": "r²SCAN", "program": "dft", "known_error": "In our tests its isomer shifts missed 17 measured ones by 0.02 mm/s on average, of a range of 0.7."}, "notes": ["The parameters are for atoms at rest. Velocities are for the γ ray of 86.5 keV. The coupling is eQVzz, for the ground level's tabulated quadrupole moment Q of +1270 mb (Stone, IAEA, INDC(NDS)-0833, 2021).", "The isomer shift is against a source in SmPd₃, from the density at the nucleus by a straight line that is fitted to the measured shifts of 17 sites. Thirteen of those sites are in closely related silicides, and none is in an oxide. In our tests on three metals, Vzz was 0.4 to 1.6 times the measured one.", "Spin–orbit coupling is left out, which can move the gradients at and beside Gd. In our tests it moved some heavy elements' by next to nothing, and Bi's in Bi₂Se₃ by over half.", "The gradients are those of the magnetic state, whose order, uneven filling of the orbitals or slight distortion can give a site a gradient or an asymmetry that the structure's symmetry forbids.", "The remaining notes are on the crystal's structure and ground state.", "r²SCAN can give a metal moments that are too large, or that the real one lacks, and can choose the wrong order."], "structure": {"cell": {"a": 8.738, "c": 5.001}, "sites": [["Gd", "2a", 0, 0, 0], ["Fe", "8f", 0.25, 0.25, 0.25], ["Al", "8i", 0.3419, 0, 0], ["Al", "8j", 0.2779, 0.5, 0]], "relaxed_in": "r²SCAN", "starting_structure": "a calculated one from the Materials Project"}, "values": {"sites": {"Gd": {"isomer_shift_mm_per_s": 0.44, "quadrupole_coupling_mm_per_s": 3.57, "Vzz_1e21_V_per_m2": 8.12, "asymmetry": 0, "Vzz_axis": "along c"}}}, "ground_state": {"method": "r²SCAN", "program": "dft", "energy_above_hull_meV_per_atom": 0, "magnetic_order": "ferrimagnetic"}, "notes_on_the_results": {"notes": ["No hyperfine field is given, since in our tests at Eu and Gd its contact part was 3 to 8 times the whole measured field."]}, "run_times": {"this_property": ["r²SCAN single point with electric field gradients, 2 runs (13 atoms, spin-polarised): 16 s (500 k-points) and 35 s (1,215 k-points) on 16 vCPUs (AMD EPYC)."]}}